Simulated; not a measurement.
{"formula": "K2MgNp2S6", "space_group": "C2/m", "property": "effective masses", "method": {"name": "r²SCAN+rVV10 without spin–orbit coupling or phonons, as the bare bands' conductivity masses, averaged over each edge's carriers at 300 K", "program": "The DFT code and BoltzTraP2 26.3.1"}, "notes": ["A carrier's mass is the harmonic mean over directions.", "The distance to the next band is the least at one k-point, among the states within 0.1 eV of the edge.", "The moments are held in their order, which a real crystal may have lost at 300 K. Another order, even of nearly the same energy, can halve or double a heavy mass.", "Values are capped at 50 mₑ. A heavier mass is only rough, and the interpolation's noise can make it far too light.", "In reality an actinide's 5f bands are much changed by spin–orbit coupling and by correlation, which are left out, so the figures for any edge that is made of them are only a rough guide.", "The remaining notes are on the crystal's structure and ground state.", "A partly filled 5f shell has several states in r²SCAN, and a calculation can end in one that is up to 0.1 eV per atom above the lowest, with another gap and another ranking of the magnetic orders.", "The ground state's moments on neptunium are the spins alone, without the orbital moments that spin–orbit coupling brings. The real moments on neptunium, and their order, may be quite different, or they may vanish.", "r²SCAN puts the filled 5f levels of neptunium too high and the empty ones too low, so the real gap may be much wider than r²SCAN's.", "With spin–orbit coupling a gap in r²SCAN+rVV10 is usually too narrow, so it needn't be nearer the real one than the gap without.", "r²SCAN+rVV10 can choose the wrong magnetic order, or give one to a crystal that really has none."], "caution": "Some of these results are doubtful; see the notes after them.", "structure": {"cell": {"a": 6.825, "b": 11.831, "c": 7.709, "beta": 106.79}, "sites": [["K", "4g", 0, 0.1643, 0], ["Mg", "2c", 0, 0, 0.5], ["Np", "4h", 0, 0.334, 0.5], ["S", "4i", 0.2623, 0, 0.3065], ["S", "8j", 0.23, 0.1673, 0.6963]], "relaxed_in": "r²SCAN+rVV10", "starting_structure": "a calculated one from the Alexandria database"}, "values": {"electron_mass_mₑ": 7.8, "electron_masses_by_direction_mₑ": {"along a": 2.6, "along b": "over 50", "normal to the ab plane": "over 50"}, "electron_density_of_states_mass_mₑ": 9.5, "effective_density_of_conduction_states_at_300_K_per_cm3": 7.4e+20, "distance_to_the_next_conduction_band_of_its_spin_eV": 0.05, "hole_mass_mₑ": 16, "hole_masses_by_direction_mₑ": {"at 5° from a": 6.2, "at 5° from the normal to the ab plane": 48, "along b": "over 50"}, "hole_density_of_states_mass_mₑ": 16, "effective_density_of_valence_states_at_300_K_per_cm3": 1.6e+21, "distance_to_the_next_valence_band_of_its_spin_eV": 0.0}, "ground_state": {"method": "r²SCAN+rVV10", "program": "dft", "energy_above_hull_meV_per_atom": 30, "magnetic_order": "antiferromagnetic"}, "notes_on_the_results": {"notes": ["Electrons: 2.64 mₑ along a, 160 along b and 7500 normal to the ab plane, with a harmonic mean of 7.80. Their density-of-states mass, with all bands and valleys, is 9.52 mₑ. At the edge's own wavevector, the next band of its spin lies 0.13 eV higher. Among the states within 0.1 eV of the edge, that vertical distance falls to about 0.05 eV.", "Holes: 6.18 mₑ at 5° from a, 47.9 at 5° from the normal to the ab plane and 160 along b, with a harmonic mean of 15.9. Their density-of-states mass, with all bands and valleys, is 15.6 mₑ. At the edge's own wavevector, the next band of its spin lies 0.07 eV lower. Among the states within 0.1 eV of the edge, that vertical distance falls to zero.", "HSE06 puts a band edge in another valley, so the masses may differ from these.", "The gap of these bands, 1.14 eV, is well under HSE06's, 2.60, so their edges may be other states than the real ones, or have other shapes.", "The magnetic cell is twice as large as the crystal's primitive cell. That folds the bands, so the next band can be the same one, brought from another wavevector."], "on_the_method": {"known_error": "We have no test on magnets or on bands as narrow as its electrons' and holes', whose masses depend strongly on the functional, and whose real carriers often hop as small polarons."}}, "run_times": {"this_property": ["r²SCAN+rVV10 single point with band energies, 6 runs (22 atoms, 90 k-points, spin-polarised): from 5.2 min (bands at 220 k-points) to 16 min (bands at 320 k-points) on 16 vCPUs, summing to 48 min.", "BoltzTraP2, band interpolation and Boltzmann transport (22 atoms, 20 bands, 341 irreducible k-points): 5 s on 4 vCPUs (Intel Xeon).", "Together these used 13 vCPU-hours."]}}